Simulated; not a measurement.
{"formula": "LiTl2CuS2", "space_group": "Ibam", "property": "orbital make-up of the electronic states", "method": {"name": "r²SCAN+rVV10, with Löwdin's projections of the states", "program": "our DFT code", "known_error": "In our tests on 61 crystals, our DFT code and VASP agreed within 0.05 eV on a centre and 1 point on a share nine times in ten, but another choice of orbitals often changes a share by 10 to 60% of itself, and typically moves a centre by 0.1 eV, or by 0.3 for an early metal's d and 0.7 for a metal's p."}, "notes": ["Our DFT code projects the states on free atoms' orbitals, made orthogonal by Löwdin's method, and our own script averages over energy, so counts and shares are approximate.", "A shell's centre is the mean energy of the middle 80% of its filled states, over all its element's atoms, and its marks are the means around their 10% and 90% points. Its count includes its share of the bonds, so a formally empty shell has one too.", "Energies are from the valence-band top, and states are counted down to −12 eV, or −17 for Tl 6s, Tl 6p and S 3p. A shell may have gaps between its marks, so its centre is a mean and needn't be a level. Weight in a distant band can pull a mark far out, and the centre too.", "The shares of the highest filled and the lowest empty state are means over any states that are degenerate with them. Those within 0.3 eV can differ, since a flatter band nearby can outweigh that state.", "The rest of the states lies in shells that aren't named, such as most elements' outer s, or in no orbital, as between the atoms. Most metals' empty p shells aren't projected on, so their neighbours' counts and shares take in part of that weight.", "These states are calculated without spin–orbit coupling, which would split Tl 6p.", "The remaining notes are on the crystal's structure and ground state.", "r²SCAN+rVV10 puts Cu's and Ag's filled d levels too high, so such a compound's gap is typically 0.6 to 1.1 eV too narrow, and can close.", "With spin–orbit coupling a gap in r²SCAN+rVV10 is usually too narrow, so it needn't be nearer the real one than the gap without."], "values": {"filled_shells": {"Tl 6s": {"electrons_per_atom": 1.8, "centre_eV": -5.25, "lower_mark_eV": -7.1, "upper_mark_eV": -2.2}, "Tl 6p": {"electrons_per_atom": 1.1, "centre_eV": null, "lower_mark_eV": null, "upper_mark_eV": -1.1}, "Cu 3d": {"electrons_per_atom": 9.7, "centre_eV": -1.98, "lower_mark_eV": -3.6, "upper_mark_eV": -0.6}, "S 3p": {"electrons_per_atom": 4.9, "centre_eV": -3.06, "lower_mark_eV": -5.7, "upper_mark_eV": -0.6}}, "shares_within_0.3_eV_of_the_valence_band_top_percent": {"S 3p": 53, "Cu 3d": 36, "Tl 6s": 5, "Tl 6p": 4, "the rest": 3}, "shares_within_0.3_eV_of_the_conduction_band_bottom_percent": {"Tl 6p": 72, "Tl 6s": 7, "Cu 3d": 6, "S 3p": 5, "the rest": 9}, "shares_of_the_highest_filled_state_percent": {"S 3p": 56, "Cu 3d": 32, "Tl 6s": 8, "Tl 6p": 3, "the rest": 2}, "shares_of_the_lowest_empty_state_percent": {"Tl 6p": 74, "Tl 6s": 8, "Cu 3d": 7, "S 3p": 2, "the rest": 9}}, "structure": {"cell": {"a": 5.528, "b": 16.52, "c": 5.466}, "sites": [["Li", "4a", 0, 0, 0.25], ["Tl", "8j", 0.2461, 0.3291, 0], ["Cu", "4b", 0.5, 0, 0.25], ["S", "8j", 0.2474, 0.5849, 0]], "relaxed_in": "r²SCAN+rVV10", "starting_structure": "a calculated one from the Alexandria database"}, "ground_state": {"method": "r²SCAN+rVV10", "program": "our DFT code", "energy_above_hull_meV_per_atom": 21, "magnetic_order": "none"}, "notes_on_the_results": {"notes": ["Part of Tl 6p lies far down, among the s bands, which pull its lower mark down to −12.7 eV, and can pull its centre too, which comes out at −4.82 eV, so neither is given as a value."]}, "run_times": {"this_property": ["Our DFT code, r²SCAN+rVV10 single point with density of states (12 atoms, 6×6×6 k-mesh, 11×11×11 k-mesh for the density of states): 32 s on 16 vCPUs (Intel Xeon)."]}}